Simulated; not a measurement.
{"formula": "LiThAsO", "space_group": "P4/nmm", "property": "refractive index and optical absorption", "method": {"name": "r²SCAN by independent particles, moved to HSE06's gap, without excitons, local fields, phonons or spin–orbit coupling", "program": "dft", "known_error": "In our tests on 54 crystals with direct gaps over 1.2 eV, it missed the refractive index measured below the gap by 3% on average, while Abbe numbers were about a quarter too high, and absorption near the edge was often only half the measured."}, "notes": ["The onsets share the error of HSE06's gap. In our tests on 150 semiconductors to which it gave 1 to 4 eV, HSE06 missed the measured gap by 0.3 eV on average, and was up to about 1 eV too narrow in ionic ones.", "The remaining notes are on the crystal's structure and ground state.", "With spin–orbit coupling a gap in r²SCAN is usually too narrow, so it needn't be nearer the real one than the gap without."], "caution": "Some of these results are doubtful; see the notes after them.", "structure": {"origin_choice": 2, "cell": {"a": 3.972, "c": 8.957}, "sites": [["Li", "2a", 0.75, 0.25, 0], ["Th", "2c", 0.25, 0.25, 0.3498], ["As", "2c", 0.25, 0.25, 0.8137], ["O", "2b", 0.75, 0.25, 0.5]], "relaxed_in": "r²SCAN", "starting_structure": "a calculated one from the Open Quantum Materials Database"}, "values": {"refractive_index_at_long_wavelengths": 3.02, "electronic_permittivity": 9.13, "refractive_index_at_589_nm": 3.46, "refractive_index_at_589_nm_by_polarisation": {"across c": 3.59, "along c": 3.2}, "birefringence_at_long_wavelengths": 0.313, "birefringence_at_589_nm": 0.388, "abbe_number": null, "onset_of_direct_absorption_at_1_per_μm_eV": 1.31, "onset_above_band_gap_eV": 0.19, "onset_of_direct_absorption_at_10_per_μm_eV": 2.54, "direct_absorption_at_589_nm_per_μm": 6.7, "efficiency_of_an_ideal_solar_cell_0.5_μm_thick_by_direct_absorption_percent": 27.0}, "ground_state": {"method": "r²SCAN", "program": "dft", "energy_above_hull_meV_per_atom": 0, "magnetic_order": "none"}, "notes_on_the_results": {"notes": ["Every transition is moved up by 0.27 eV, which makes the least direct gap 1.18 eV, as in HSE06. The band gap in HSE06 is 1.12 eV, and without phonons nothing is absorbed between the two.", "The transition across r²SCAN's least direct gap, at Γ, is forbidden or nearly so: its Kane energy 2|p|²/m is under 0.01 eV. The first transition at that point whose mean Kane energy is 1 eV or more lies 0.50 eV higher.", "Some polarisation reaches 1 per μm at 1.28 eV, and at 2.51 eV all of them do, a spread of 1.23 eV. By axis, it is first reached at 1.28 eV across c and 2.51 eV along c.", "Up to 8 eV, the mean ε₂, smoothed by 0.1 eV, has peaks of 14 at 3.6 eV, 7.7 at 6.1 eV and 7.9 at 7.4 eV.", "Light of 589 nm lies above the direct gap, so the index there is the real part of a complex one, which we haven't tested and which can change fast with the wavelength. The mean index rises by 0.4006 from 656 to 486 nm, for an Abbe number of 6.1, which doesn't count, since the crystal absorbs at or near those wavelengths.", "Sunlight (AM1.5G) offers 43.7 mA/cm² above the band gap of 1.12 eV, of which a film 500 nm thick on a mirror, with no reflection at its front, absorbs 35.6 by direct transitions. With only the radiative loss of a perfect absorber with that gap, a film's efficiency would be 27.0%.", "Spin–orbit coupling, which is left out, narrows the least direct gap by 0.19 eV, and may move the onsets by as much. The absorption at 589 nm could then be much stronger.", "The remaining notes are on the crystal's structure and ground state.", "At its size, the gap in r²SCAN is typically 20 to 40% too narrow, by our tests, and can be under half the real one."]}, "run_times": {"this_property": ["HSE06 single point with band energies (8 atoms, 147 k-points, bands at 2 k-points): 14 s on 16 vCPUs (AMD EPYC).", "r²SCAN single point with independent-particle optics (8 atoms, 256 k-points, 128-point k-mesh for the optics, 89 bands, k·p interpolation between the k-points): 42 s on 4 vCPUs (Intel Xeon).", "r²SCAN single point with independent-particle optics (8 atoms, 256 k-points, 1 k-point for the optics, 36 empty bands): 14 s on 4 vCPUs (Intel Xeon).", "Together these used 7.5 vCPU-minutes."]}}